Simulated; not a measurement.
{"formula": "V6SnSb", "space_group": "Pm-3", "property": "phonon-limited electrical resistivity", "method": {"name": "Harmonic phonons and their coupling to the electrons by linear response in PBEsol, with spin–orbit coupling, and then the Boltzmann equation, whose result our own script scales to the converged plasma energy", "program": "dft", "known_error": "In our tests on 16 heavy metals it gave 0.6 to 1.3 times the measured resistivities, and typically 0.85 times."}, "notes": ["The mesh of phonons stands for a supercell 15 Å wide. The electrons' smearing of 0.4 eV, with which the phonons were calculated, can hide a weak charge-density wave. For the sums over the Fermi surface, the phonons and their coupling were interpolated onto a much denser mesh.", "Spin fluctuations are left out, and if they are strong here they would add to the resistivity.", "In our tests on 19 superconductors, which were without spin–orbit coupling, λ in PBEsol missed the value inferred from experiment by a factor of 1.4 on average.", "It's in PBEsol since we don't run r²SCAN's linear response with spin–orbit coupling."], "caution": "Some of these results are doubtful; see the notes after them.", "values": {"resistivity_300K_microohm_cm": 86, "resistivity_rise_300K_percent_per_K": 0.38, "resistivity_77K_microohm_cm": 11, "resistivity_of_8nm_wire_along_best_of_three_axes_300K_microohm_cm": 100, "current_weighted_mean_free_path_300K_nm": 2.0, "drude_lifetime_300K_fs": 7.2, "electronic_thermal_conductivity_by_wiedemann_franz_300K_W_per_m_K": 8.5, "plasma_energy_eV": 2.8, "root_mean_square_fermi_speed_1e6_m_per_s": 0.23, "states_of_both_spins_at_fermi_level_per_eV_per_atom": 0.82, "electron_phonon_coupling_lambda": 0.62, "transport_electron_phonon_coupling": 0.6, "phonon_energy_below_which_half_of_the_transport_coupling_lies_meV": 26, "phonon_energy_below_which_half_of_the_resistivity_at_77K_lies_meV": 12}, "structure": {"cell": {"a": 4.92}, "sites": [["V", "6f", 0.2534, 0, 0.5], ["Sn", "1a", 0, 0, 0], ["Sb", "1b", 0.5, 0.5, 0.5]], "relaxed_in": "r²SCAN", "starting_structure": "a calculated one from the Open Quantum Materials Database"}, "ground_state": {"method": "r²SCAN", "program": "dft", "energy_above_hull_meV_per_atom": 16, "magnetic_order": "none"}, "notes_on_the_results": {"notes": ["The values aren't for the structure given, but for the one to which it relaxes again in PBEsol without spin–orbit coupling, where its volume is 2.1% smaller.", "The density of states is averaged over much less than 0.1 eV, and a mean over that range differs from it.", "In μΩ cm, the resistivity is 1207 times the transport coupling, λ_tr, over the square of the plasma energy in eV, times 0.94 for how fully 300 K excites the phonons, and times 1.01 for the rest: the current favours the states that scatter least, and the bands change within kT of the Fermi level. The rise with temperature and the value at 77 K are by Ziman's formula, which at 77 K lay 10 to 80% above the full Boltzmann equation in our tests.", "The mean free path is so short that a real crystal's resistivity would begin to saturate, below the value given. The wire is a square one along an edge of the cubic cell, whose walls scatter every electron diffusely. Wires in other directions may differ: in our two tests on cubic metals, they gave up to 7% more in NiAl, and about twice as much in ReO₃.", "The mean free path isn't scaled to the converged plasma energy, and its convergence with the mesh for the Fermi surface wasn't checked. With an eighth of the points on the mesh for the Fermi surface, the resistivity comes out within 1%, and the wire's differs by 1%. The full mesh's density of states is within 3% of the converged one. The phonons' own mesh wasn't refined. The phonons were calculated directly at none of the wavevectors that would double the primitive cell, so an instability there could be missed."]}, "run_times": {"this_property": ["PBEsol single point, 2 runs (8 atoms): 7 s (5×5×5 k-mesh) and 14 s (686 k-points) on 4 vCPUs (Intel Xeon).", "PBEsol relaxation (8 atoms, 432 k-points, 6 steps): 9 s on 4 vCPUs (Intel Xeon).", "PBEsol+SOC DFPT electron–phonon coupling with its ground state, Boltzmann resistivity and Eliashberg equations (8 atoms, 6×6×6 k-mesh, 3×3×3 q-mesh, 18×18×18 fine k- and q-mesh): 32 min on 60 vCPUs (Intel Xeon).", "Together these used 32 vCPU-hours."]}}